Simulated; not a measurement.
{"formula": "WSe2", "space_group": "P6_3/mmc", "property": "point defect", "of": {"defect": "Cu on W's site"}, "method": {"name": "HSE06 supercell at one k-point, with the atoms relaxed from where r²SCAN+rVV10 left them after a search in PBEsol, and corrected for its size, with r²SCAN+rVV10's changes of energy in a larger supercell of 114 atoms", "program": "VASP 6.6.1, with our DFT code for the band gap and the permittivities, and pydefect 0.10.1 for the correction", "known_error": "Twelve levels of V to Ni in five semiconductors, none an oxide or halide, lay 0.2 eV too near the valence band on average and up to 0.75; those tests had no larger supercell and no relaxation in the hybrid. This method failed a later check on 3d metals on a host atom's site, though it would have passed without the cases in Ge. It missed 10 of 29 measured levels, and we allowed at most a fifth. With each missed one put at a band edge, it was off by 22% of the gap on average, and a guess of mid-gap by 22%. That leaves out 16 more, which it hadn't settled or hadn't been run for. Of the 14 in hosts other than Ge it missed 1, and was off by 9%, against that guess's 22%."}, "notes": ["Charges from +1 to −4 were calculated, in a supercell of 54 atoms whose images lie 9.9 Å apart. There, at one mean-value k-point, away from Γ, VASP relaxed 33 defect structures with PBEsol, and then, with r²SCAN+rVV10, the best at each charge that the defect held. A relaxation stops, often at its first step in the second functional, once it is predicted to gain under 4 meV more in the first or 8 meV in the second, and that gain is counted. One that runs out of steps may have up to 50 meV left. The size correction (after Kumagai and Oba) uses a static permittivity of 6.4 to 14.6 by axis.", "VASP then relaxed the perfect cell and six of the defect's structures in HSE06, on the same lattice but without dispersion forces. The perfect cell's atoms moved by up to 0.02 Å, which gained 0.13 eV, and the defect's structures were given the same moves beforehand. The valence-band top is the perfect cell's highest level, moved by r²SCAN's step from its k-point to the true top. The gap of 1.52 eV is HSE06's by our DFT code on r²SCAN's structure, plus the 0.02 eV by which relaxing widened it at the cell's k-point. These values leave out spin–orbit coupling, which narrows the ground state's gap by 0.08 eV.", "Where Cu has a partly filled d or f shell, its levels are less sure, since its starting structures and spins come from semilocal functionals, and a hybrid too can misplace such a shell.", "Each charge's spin was chosen at a k-point that splits degenerate levels, and in PBEsol unless another came close there, so a higher one may be the true one. Only the nearest neighbours are listed, so longer bonds may be left out.", "The remaining notes are on the crystal's structure and ground state.", "The gap in r²SCAN+rVV10 is typically 20 to 30% too narrow, by our tests."], "caution": "Some of these results are doubtful; see the notes after them.", "values": {"host_band_gap_eV": 1.52, "stable_charges": [1, 0, -1, -2], "transition_levels": [{"charges": "+1/0", "above_valence_band_eV": 0.01, "below_conduction_band_eV": 1.51}, {"charges": "0/-1", "above_valence_band_eV": 0.69, "below_conduction_band_eV": 0.83}, {"charges": "-1/-2", "above_valence_band_eV": 1.13, "below_conduction_band_eV": 0.39}], "capture_of_a_carrier": {"charge_before": 0, "captures": "electron", "zero_phonon_line_eV": 0.83, "relaxation_energy_eV": 0.07, "mean_phonon_energy_meV": null, "huang_rhys_factor": null, "classical_barrier_to_nonradiative_capture_eV": null, "emission_peak_if_radiative_eV": 0.77, "emission_width_at_300_K_eV": 0.14}}, "structure": {"cell": {"a": 3.3, "c": 13.149}, "sites": [["W", "2c", "1/3", "2/3", 0.25], ["Se", "4f", "1/3", "2/3", 0.6233]], "relaxed_in": "r²SCAN+rVV10", "starting_structure": "a measured one from the Crystallography Open Database"}, "ground_state": {"method": "r²SCAN+rVV10", "program": "our DFT code", "energy_above_hull_meV_per_atom": 0, "magnetic_order": "none"}, "notes_on_the_results": {"notes": ["With r²SCAN+rVV10, VASP also relaxed the states that are stable or nearly so in a larger supercell, of 114 atoms whose images lie 14.4 Å apart, and corrected them likewise. That changed their energies by +0.24 eV at +1, +0.19 eV at 0, +0.20 eV at −1, +0.08 eV at −2, +0.15 eV at −3 and +0.43 eV at −4. HSE06 wasn't run in that cell, and its energies at those charges are given the same changes. A still larger cell might move a level by up to as much again, either way.", "As the Fermi level rises through the gap, the defect's charge goes from +1 to 0, then −1, then −2. (+1/0) lies 0.01 eV above the valence-band top and 1.51 eV below the conduction-band bottom. (0/−1) lies 0.69 eV above the valence-band top and 0.83 eV below the conduction-band bottom. (−1/−2) lies 1.13 eV above the valence-band top and 0.39 eV below the conduction-band bottom.", "Counting from the valence-band top, the study from r²SCAN+rVV10's energies, in HSE06's gap of 1.50 eV on r²SCAN's structure, has (+1/0) at 0.05 eV; (0/−1) at 0.68 eV; (−1/−2) at 1.06 eV.", "At a charge of −2, with three unpaired electrons and 82% of the atoms' spin on one Cu, five W and two Se, it has 5 Se at 2.39 to 2.66 Å, where W had 6 Se at 2.52 Å (of which 1 Se is now 3.18 Å away), and lies 0.5 Å off the site. At a charge of −1, with two unpaired electrons and 58% of the atoms' spin on one Cu, two W and one Se, it has 5 Se at 2.40 to 2.54 Å and 2 W at 2.91 Å, where W had 6 Se at 2.52 Å (of which 1 Se is now 3.34 Å away), and lies 0.6 Å off the site. At a charge of 0, with one unpaired electron and 62% of the atoms' spin on one Cu and three Se, it has 5 Se at 2.41 to 2.49 Å and 2 W at 2.94 Å, where W had 6 Se at 2.52 Å (of which 1 Se is now 3.30 Å away), and lies 0.6 Å off the site. At a charge of +1, it has 5 Se at 2.34 to 2.70 Å, where W had 6 Se at 2.52 Å (of which 1 Se is now 3.09 Å away), and lies 0.4 Å off the site.", "The defect's own relaxation in HSE06 gained 0.02 eV at +1, 0.02 eV at 0, 0.02 eV at −1, 0.03 eV at −2, 0.03 eV at −3 and 0.04 eV at −4.", "At a charge of 0 the defect can capture an electron from the conduction-band bottom, which frees 0.83 eV. The atoms then move, by 1.5 amu^½ Å in mass-weighted distance, and give 0.07 eV to phonons, so the emission peaks at 0.77 eV. They relax too little within the cell for the phonons' energy to be told from noise, but by a classical estimate the band is 0.14 eV wide at half its height at 300 K. As it came, that energy is 21 meV, for a Huang–Rhys factor of 3.1, which is only for information. The two states' parabolas cross 2.2 eV up, which is the classical barrier to capture without light. Any error in HSE06's gap passes into these energies. This isn't the light of a transition within Cu's own d or f shells, which wasn't calculated. With so little relaxation the barrier can't be told from noise either. In our one test, HSE06 put the emission of C in GaN 0.6 eV too low.", "In r²SCAN another spin lay about as low at a charge of 0, −1 and −2. The hybrid may not have been run with that spin, so such a charge may be more stable than it seems here.", "The level (+1/0) lies so near the valence-band top that the charge +1 may not be stable.", "The functionals r²SCAN+rVV10, HSE06 and DD-RSH-CAM agree that this defect can turn negative (an acceptor level), but not on whether it can also turn positive (a donor level): in r²SCAN+rVV10 and HSE06 it is stable at a charge of +1, 0, −1 and −2; in DD-RSH-CAM at 0, −1 and −2. A level counts here however deep it is, and needn't dope the crystal. Of the levels that can be compared, (0/−1) differs most: r²SCAN+rVV10, HSE06 and DD-RSH-CAM put it 45%, 45% and 39% of the way up their gaps, and differ by 6% of the gap. These results aren't independent: each hybrid starts from r²SCAN+rVV10's structures and spins and tries no other charge, and r²SCAN+rVV10 takes HSE06's band edges.", "Across a series of dopants on W's site in this crystal, r²SCAN+rVV10, HSE06 and DD-RSH-CAM mostly agree on the trend of the levels that all three give as values. Among 15 dopants, 109 pairs of those levels have the same charges and lie at least 5% of the gap apart in some functional, and all three put 108 of these pairs in the same order. That leaves out any level that one of them doesn't settle, on which they may agree less. On whether a dopant can turn positive, negative, both or neither anywhere in the gap, they agree for 13 of the 15 whose stable charges all three give."]}, "run_times": {"this_property": ["Our DFT code, r²SCAN single point, 2 runs (6 atoms): 4 s (363 k-points) and 6 s (98 k-points) on 4 vCPUs.", "Our DFT code, r²SCAN single point with band energies, 3 runs (6 atoms): from 4 s (98 k-points, bands at 27 k-points) to 15 s (243 k-points, bands at 4 k-points) on 4 vCPUs, summing to 28 s.", "Our DFT code, HSE06 single point with band energies (6 atoms, 128 k-points, bands at 3 k-points): 21 s on 16 vCPUs (AMD EPYC).", "Our DFT code, r²SCAN DFPT Γ-point phonons, permittivity and Born charges with their ground state (6 atoms, 128 k-points, further k-points of its own for the field's response): 44 s on 4 vCPUs (AMD EPYC 9R45).", "pydefect, finite-size charge corrections, 48 runs: 1 to 3 s each on 4 vCPUs (AMD EPYC), summing to 2.0 min.", "Its runs, timed or not, include those on the perfect crystal, and the semilocal search for the defect's structures."]}}